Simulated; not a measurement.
{"formula": "KAgCrCl6", "space_group": "C2", "property": "refractive index and optical absorption", "method": {"name": "r²SCAN+U+rVV10 by independent particles, moved to HSE06's gap, without excitons, local fields, phonons or spin–orbit coupling", "program": "dft", "known_error": "We have no test on magnets, and in our tests on 54 other crystals with direct gaps over 1.2 eV, it missed the refractive index measured below the gap by 3% on average."}, "notes": ["HSE06 can hold up moments and open a false gap in a compound that is really a metal, as many with one d electron or a mixed valence are.", "The onsets share the error of HSE06's gap. In our tests on 44 magnetic insulators of 3d metals, HSE06 missed the measured gap, mostly an edge of absorption, by 0.7 eV on average, and was usually too wide.", "The remaining notes are on the crystal's structure and ground state.", "r²SCAN+U+rVV10 can choose the wrong magnetic order, or give one to a crystal that really has none."], "caution": "Some of these results are doubtful; see the notes after them.", "values": {"refractive_index_at_long_wavelengths": 1.97, "electronic_permittivity": 3.9, "refractive_index_at_589_nm": 2.31, "refractive_index_at_589_nm_by_polarisation": {"at 30° from c": 1.83, "at 33° from a": 2.17, "along b": 2.82}, "birefringence_at_long_wavelengths": 0.347, "birefringence_at_589_nm": 0.988, "abbe_number": null, "onset_of_direct_absorption_at_1_per_μm_eV": 1.56, "onset_above_band_gap_eV": 0.03, "onset_of_direct_absorption_at_10_per_μm_eV": 2.22, "direct_absorption_at_589_nm_per_μm": 0.96, "efficiency_of_an_ideal_solar_cell_0.5_μm_thick_by_direct_absorption_percent": 25.3}, "structure": {"cell": {"a": 6.685, "b": 10.792, "c": 6.646, "beta": 92.89}, "sites": [["K", "2a", 0, 0, 0], ["Ag", "2b", 0, 0.6802, 0.5], ["Cr", "2b", 0, 0.3428, 0.5], ["Cl", "4c", 0.1251, 0.506, 0.7143], ["Cl", "4c", 0.1492, 0.203, 0.7238], ["Cl", "4c", 0.205, 0.8403, 0.6847]], "relaxed_in": "r²SCAN+U+rVV10 (U = 1 eV on Cr)", "starting_structure": "a calculated one from the Alexandria database"}, "ground_state": {"method": "r²SCAN+U+rVV10", "program": "dft", "energy_above_hull_meV_per_atom": 59, "magnetic_order": "antiferromagnetic"}, "notes_on_the_results": {"notes": ["Every transition is moved up by 0.93 eV, which makes the least direct gap 1.55 eV, as in HSE06. The band gap in HSE06 is 1.52 eV, and without phonons nothing is absorbed between the two.", "The transition across r²SCAN+U+rVV10's least direct gap is forbidden or nearly so: its Kane energy 2|p|²/m is under 0.01 eV. No transition at that point up to 3.0 eV higher has a mean Kane energy of 1 eV.", "The polarisations' onsets lie close together: their spread, from where one reaches 1 per μm to where all do, is 0.04 eV.", "Up to 9 eV, the mean ε₂, smoothed by 0.1 eV, has 7 peaks, of which the lowest in energy and the most prominent are 0.51 at 1.7 eV, 3.3 at 2.4 eV, 3.1 at 5.8 eV and 2.0 at 7.2 eV.", "Light of 589 nm lies above the direct gap, so the index there is the real part of a complex one, which we haven't tested and which can change fast with the wavelength. The mean index doesn't rise from 656 nm to 486, where it is 2.07 and 1.87, so it has no Abbe number.", "Sunlight (AM1.5G) offers 28.2 mA/cm² above the band gap of 1.52 eV, of which a film 500 nm thick on a mirror, with no reflection at its front, absorbs 22.6. With only the radiative loss of a perfect absorber with that gap, a film's efficiency would be 25.3%. That is as uncertain as the absorption near the edge.", "The shift exceeds the gap that it corrects, so the strength of the absorption near the edge is uncertain. Where that absorption is strong, the index is uncertain too, even at long wavelengths. In a magnet one shift for all transitions is crude, and those within an ion's own shell, which colour many such crystals, are missing.", "The remaining notes are on the crystal's structure and ground state.", "The crystal's relaxation began in space group P312 with 9 atoms in the primitive cell, and didn't keep that symmetry.", "Against the structure on which the magnetic orders were first compared, the lowest one's relaxation strains the crystal by up to 4.8% and shifts atoms by up to 0.17 Å.", "The crystal has moments on Ag, which has no U, and in our tests on such compounds the gap in r²SCAN+U+rVV10 was typically a third of HSE06's."]}, "run_times": {"this_property": ["HSE06 single point with band energies (36 atoms, 9 k-points, bands at 7 k-points, spin-polarised): 1.8 min on 32 vCPUs (AMD EPYC).", "r²SCAN+U+rVV10 single point with independent-particle optics (36 atoms, 128 k-points, 359 bands, k·p interpolation between the k-points, spin-polarised): 18 min on 16 vCPUs (Intel Xeon).", "r²SCAN+U+rVV10 single point with independent-particle optics (36 atoms, 128 k-points, 1 k-point for the optics, 74 empty bands, spin-polarised): 7.1 min on 16 vCPUs (Intel Xeon).", "Together these used 7.5 vCPU-hours."]}}